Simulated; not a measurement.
{"formula": "Zr5Bi", "space_group": "Cmmm", "property": "optical response and colour of a metal", "method": {"name": "r²SCAN", "program": "dft", "known_error": "In our tests on 21 metals, its reflectance near 633 nm missed the measured one by 4 percentage points in the median, but by 19 to 28 in copper, TiN and AuAl₂, and in an earlier test by 38 in VN."}, "notes": ["The spectrum is that of independent particles, without local fields or spin–orbit coupling. The free electrons' damping isn't calculated, but taken as 0.1 eV. The transitions between bands are smeared by 0.1 eV, and their lifetimes, which would smooth peaks and dips, are left out.", "A reflectance is a flat surface's at normal incidence, and the colour is that of its mirror reflection in daylight. They and ε are means over polarisations. The film is free-standing and has that mean ε, and the sunlight is AM1.5G. The sphere is far smaller than the wavelength, and a value for a range is a mean over photon energy. The dip is the lowest clear local minimum from 390 to 750 nm, and its place is only rough.", "These are the figures of the magnetic order that is given, and can change much with that order. The plasma energy and colour can be far off if the moments are false.", "The lowest plasmon is taken as the first energy at which ε₁ rises through zero with an ε₂ under 2, or under 5 if that zero is sharp. The strongest peak of energy loss can lie far higher. Over 8 eV ε₁ often grazes zero, so the plasmon can be many eV wide, and another zero could have counted. Its energy hasn't been tested against measurement."], "caution": "The crystal's structure or ground state is in some doubt; see the notes after the results.", "structure": {"cell": {"a": 4.455, "b": 14.46, "c": 4.344}, "sites": [["Zr", "2a", 0, 0, 0], ["Zr", "4i", 0, 0.3296, 0], ["Zr", "4j", 0, 0.17, 0.5], ["Bi", "2c", 0.5, 0, 0.5]], "relaxed_in": "r²SCAN", "starting_structure": "a calculated one from the Alexandria database"}, "values": {"unscreened_plasma_energy_of_free_electrons_eV": 2.96, "least_unscreened_plasma_energy_over_polarisations_eV": 2.69, "polarisation_of_plasmon_and_onset": "along a", "lowest_plasmon_eV": 16.42, "interband_onset_eV": null, "reflectance_percent": {"450 nm": 55, "550 nm": 54, "633 nm": 51, "650 nm": 52}, "permittivity_at_633_nm": {"ε1": 2.8, "ε2": 19}, "dip_in_reflectance": {"wavelength_nm": 620, "reflectance_percent": 50}, "interband_ε2": {"0.5 eV": 88, "0.75 eV": 60, "1 eV": 43, "1.25 eV": 34, "1.5 eV": 24, "2 eV": 19, "3 eV": 16, "5 eV": 8.9}, "colour_CIELAB": {"L*": 78, "a*": -2, "b*": -2, "C*": 3}, "sunlight_absorbed_by_an_opaque_piece_percent": 41, "daylight_through_a_10_nm_film_percent": 21, "width_of_hyperbolic_range_eV": 0.0, "absorption_of_a_small_sphere_in_water_um2_per_um3": {"400 to 700 nm": 13, "700 to 1350 nm": 5.1}, "mean_interband_ε2_from_800_to_2500_nm": 47}, "ground_state": {"method": "r²SCAN", "program": "dft", "energy_above_hull_meV_per_atom": 54, "magnetic_order": "ferromagnetic"}, "notes_on_the_results": {"notes": ["The free electrons' plasma energy is 2.96 eV (3.3 along a, 2.7 along b and 2.8 along c). The plasmon is given for light polarised along a, where the crystal conducts best. That polarisation's ε₁ first rises through zero at 1.73 eV, but with an ε₂ of 19 that is too damped to count as a plasmon. The lowest zero that is sharp, or has little loss, is the plasmon at 16.42 eV.", "For light polarised along a, the ε₂ of the transitions between bands is already over 1 at 0.3 eV, the lowest energy that is looked at, so no onset is given. A clear window, in which it stays under 1 just above the plasmon, is looked for only where the plasmon lies under 5 eV.", "The absorption of a small sphere of it in water has no strong, clear peak between 0.5 and 5 eV, but rises to 60 μm² per μm³ by 5 eV. The sphere's plasmon needs ε₁ near −3.5 and a small ε₂.", "From 3.10 eV to 3.68 eV, ε₁ is negative for one polarisation and positive for another, and that is the widest of several such stretches. But to count as hyperbolic it has to be larger in size than ε₂ in both, and no such range is 0.05 eV wide. Within that stretch it comes nearest at 3.20 eV, where ε is 1.1 + 14i along a, −4.8 + 14i along b and −0.60 + 14i along c.", "The remaining notes are on the crystal's structure and ground state.", "DFT often gives a metal weak moments that the real one lacks, so this one's may not be real."]}, "run_times": {"this_property": ["r²SCAN single point with independent-particle optics (6 atoms, 672 k-points, 336-point k-mesh for the optics, 104 bands, k·p interpolation between the k-points, spin-polarised): 39 s on 16 vCPUs (AMD EPYC)."]}}